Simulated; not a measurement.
{"material": "amorphous As₃₀Se₆₁Te₉", "family": "selector and phase-change alloys", "design": {"base": "Se", "second": "As", "second_percent": 30, "third": "Te", "third_percent": 9, "fourth": null, "fourth_percent": 0}, "nominal_atomic_percent": {"As": 30.0, "Se": 61.0, "Te": 9.0}, "method": "One cell of this glass, which learned potentials quenched from the melt and DFT then relaxed. One cell's values scatter about the glass's. The melts were cooled under a load, which was chosen to bring six trial glasses near their measured densities. So fast a quench leaves more disorder than a real glass has, and the composition may really crystallise or unmix. VASP then calculated the cells in r²SCAN+rVV10 at one k-point, without spin. A cell counts as relaxed if no force is over 0.15 eV/Å. A learned potential proposes how the ions follow a strain or a field, and directions in which it slides are pinned. That can leave one cell's modulus a fifth too high. The moduli are Voigt's averages, an upper bound. Neighbours are counted within 0.4 Å of the sum of their covalent radii but not across four-membered rings, and their means are over the atoms. The mean bond length averages each kind of bond's median. The formation energy is from the elements' crystals and molecules, whose runs had their own cutoff and k-meshes, with no correction. The electrons' responses are plain r²SCAN's. The spectrum is of independent electrons on a finer mesh, with the empty bands raised by HSE06's shift. Tauc's line is fitted where α is 100,000 to 400,000 per cm. The index is at 1550 nm, from that spectrum alone. The index leaves out the defects' absorption, below the Tauc gap or under 0.25 eV in r²SCAN. A nearly gapless cell's index can be a fifth from the others'.", "check_against_measurements": {"summary": "Against measurements on chalcogenide films and glasses, this method's mean error, and its root-mean-square error in a change, were: density 3% low and 4% (32 cases, and 1 with no value); Young's modulus 14% low and 20% (32 cases); index 7% high and 11% (18 cases); dielectric constant κ 4% high and 24% (8 cases, and 2 with no value); Tauc gap 22% low and 29% (27 cases). Over amorphous materials of all sorts, they were 1% high and 2% for 50 bond lengths, and 1% high and 13% for 53 coordination numbers. Between like materials the Tauc gap did no better than predicting no change. There were too few cases to judge dielectric constant κ. No formation energy or thermal conductivity was compared.", "properties": {"density": {"bar": "met", "least_change_taken_as_resolved": "10%"}, "Young's modulus": {"bar": "missed, with an error in a change of 20%, against a bar of 13% and 44% for predicting no change", "least_change_taken_as_resolved": "22%"}, "refractive index": {"bar": "missed, with an error in a change of 11%, against a bar of 3.5% and 22% for predicting no change", "least_change_taken_as_resolved": "13%"}, "mean bond length": {"bar": "missed, with an error in a change of 2.7% among films, against a bar of 2% and 22% for predicting no change", "least_change_taken_as_resolved": "4%"}, "mean coordination number": {"bar": "missed, with an error in a change of 13% (15% among films), against a bar of 10% and 69% for predicting no change", "least_change_taken_as_resolved": "17%"}}, "failed": {"Tauc gap, between like materials": "an error in a change of 29%, against a bar of 9% and 24% for predicting no change"}}, "atoms_in_the_cell": {"As": 30, "Se": 61, "Te": 9}, "density_g_per_cm3": 4.589, "youngs_modulus_gpa": 14.925, "mean_coordination": 2.3, "mean_bond_length_angstrom": 2.447, "formation_energy_ev_per_atom": -0.004, "bulk_modulus_gpa": 13.537, "shear_modulus_gpa": 5.669, "failures": [], "structure_from_the_learned_potential": {"cubic_cell_side_angstrom": 14.457, "positions_angstrom": {"As": [[10.054, 4.909, 10.686], [13.626, 2.614, 8.718], [12.438, 13.011, 6.629], [2.185, 11.832, 1.43], [3.074, 2.428, 8.816], [14.059, 14.187, 0.018], [7.069, 7.79, 6.405], [12.247, 7.95, 11.102], [1.358, 3.831, 11.757], [6.231, 3.669, 3.185], [4.726, 5.698, 0.97], [2.645, 4.526, 3.512], [5.675, 0.812, 5.762], [7.573, 12.624, 12.715], [10.2, 5.633, 2.9], [10.205, 1.75, 11.85], [8.03, 11.34, 1.591], [7.657, 2.823, 7.668], [4.818, 13.049, 14.449], [3.554, 0.811, 11.966], [12.27, 7.797, 0.19], [11.589, 9.833, 8.194], [0.174, 11.25, 4.245], [0.354, 4.464, 0.624], [2.37, 7.826, 8.478], [5.089, 6.166, 12.999], [7.952, 11.236, 5.555], [0.024, 4.714, 6.158], [4.416, 9.361, 11.309], [8.7, 12.01, 9.034]], "Se": [[11.833, 5.624, 1.12], [7.827, 9.072, 4.522], [7.27, 0.427, 7.523], [5.117, 6.602, 5.48], [10.027, 10.083, 2.053], [4.054, 2.602, 2.957], [12.318, 7.573, 8.7], [10.727, 3.336, 3.449], [3.655, 12.882, 12.357], [4.252, 7.977, 3.802], [6.362, 11.893, 9.589], [13.066, 9.167, 2.067], [3.46, 4.027, 10.72], [0.314, 4.813, 8.543], [14.111, 14.031, 2.431], [4.651, 7.891, 9.392], [12.969, 5.79, 11.831], [2.374, 4.17, 5.875], [3.493, 7.936, 12.975], [8.494, 12.623, 3.596], [4.249, 10.801, 0.708], [8.875, 13.153, 0.226], [14.032, 11.066, 13.029], [3.522, 0.151, 6.818], [1.083, 1.195, 9.36], [13.361, 2.582, 6.323], [1.281, 9.276, 10.117], [6.798, 9.184, 11.792], [5.638, 3.158, 6.319], [1.286, 6.715, 0.913], [11.658, 6.315, 4.678], [12.294, 14.271, 8.526], [4.499, 0.705, 9.765], [2.299, 3.512, 13.995], [7.053, 7.49, 13.437], [12.644, 1.994, 12.1], [10.224, 2.367, 9.578], [11.564, 9.632, 5.822], [6.678, 4.291, 0.879], [0.59, 3.474, 2.824], [12.707, 1.717, 14.442], [8.092, 5.717, 5.616], [12.436, 12.437, 14.055], [5.684, 12.065, 5.613], [7.242, 0.449, 11.934], [0.857, 6.21, 11.854], [6.694, 3.446, 9.805], [7.275, 1.479, 3.103], [3.182, 14.037, 1.49], [11.396, 0.053, 5.055], [2.655, 9.091, 6.5], [5.682, 7.696, 1.951], [10.237, 5.715, 6.518], [7.837, 5.485, 9.801], [0.528, 13.014, 5.961], [9.531, 12.514, 11.282], [5.57, 1.458, 13.207], [10.118, 8.856, 14.444], [2.473, 11.034, 3.703], [10.03, 7.334, 11.726], [9.452, 3.872, 12.747]], "Te": [[9.062, 9.433, 8.786], [1.434, 11.75, 9.456], [11.728, 13.072, 2.994], [0.292, 7.531, 3.1], [5.1, 10.582, 7.672], [9.391, 1.989, 1.782], [14.244, 9.401, 6.106], [13.54, 12.33, 10.73], [1.904, 0.443, 4.845]]}}, "structure_relaxed_by_dft": {"cubic_cell_side_angstrom": 14.377, "positions_angstrom": {"As": [[9.966, 4.929, 10.382], [13.624, 2.62, 8.671], [12.056, 12.999, 6.763], [2.038, 11.789, 1.685], [3.252, 2.34, 8.789], [13.903, 14.096, 0.207], [7.016, 7.606, 6.415], [12.282, 7.954, 11.07], [1.532, 3.926, 11.628], [6.464, 3.604, 2.865], [4.901, 5.742, 0.93], [2.802, 4.41, 3.368], [5.606, 0.578, 5.433], [7.362, 12.509, 12.899], [10.226, 5.5, 2.639], [10.361, 1.796, 11.58], [7.993, 11.037, 1.863], [7.658, 2.595, 7.339], [4.704, 13.081, 0.301], [3.478, 0.706, 11.998], [12.119, 7.88, 14.348], [11.446, 9.815, 8.191], [14.272, 11.142, 4.402], [0.509, 4.463, 0.503], [2.281, 7.817, 8.502], [5.048, 6.223, 12.868], [7.867, 11.159, 5.748], [0.167, 4.697, 6.115], [4.338, 9.371, 11.255], [8.614, 12.027, 9.273]], "Se": [[11.828, 5.658, 0.853], [7.793, 9.014, 4.649], [7.109, 0.215, 7.271], [5.061, 6.472, 5.332], [10.087, 9.911, 2.243], [4.235, 2.629, 2.634], [12.0, 7.528, 8.693], [10.778, 3.154, 2.967], [3.555, 12.734, 12.566], [4.345, 7.986, 3.704], [6.255, 11.921, 9.708], [13.205, 9.206, 1.834], [3.633, 4.024, 10.55], [0.443, 4.859, 8.442], [13.792, 14.138, 2.613], [4.554, 7.767, 9.446], [12.999, 5.71, 11.576], [2.446, 3.595, 5.718], [3.488, 8.033, 13.031], [8.304, 12.523, 3.736], [4.18, 10.834, 1.112], [8.761, 12.861, 0.459], [13.864, 11.05, 12.974], [3.5, 14.373, 6.631], [1.163, 1.219, 9.238], [13.192, 2.715, 6.258], [1.179, 9.307, 10.095], [6.746, 9.25, 11.671], [5.775, 2.973, 5.868], [1.489, 6.633, 0.999], [11.663, 6.065, 4.501], [12.259, 0.046, 8.593], [4.446, 0.485, 9.822], [2.51, 3.609, 13.833], [7.054, 7.496, 13.242], [12.802, 2.044, 11.991], [10.289, 2.665, 9.347], [11.464, 9.469, 5.819], [6.87, 4.381, 0.587], [0.743, 3.377, 2.657], [12.678, 1.814, 14.318], [8.044, 5.617, 5.448], [12.273, 12.364, 14.069], [5.552, 11.877, 5.672], [7.258, 0.487, 12.238], [0.937, 6.282, 11.833], [6.702, 3.273, 9.484], [7.33, 1.344, 2.62], [2.98, 14.042, 1.732], [11.109, 0.219, 5.169], [2.653, 9.102, 6.537], [5.872, 7.722, 1.924], [10.213, 5.28, 6.251], [7.707, 5.381, 9.533], [0.028, 12.883, 6.112], [9.368, 12.232, 11.576], [5.413, 1.469, 13.3], [9.997, 8.954, 14.346], [2.25, 11.145, 4.001], [10.069, 7.54, 11.848], [9.493, 3.863, 12.494]], "Te": [[8.899, 9.482, 8.735], [1.548, 11.805, 9.571], [11.357, 13.193, 3.086], [0.144, 7.415, 3.019], [4.994, 10.528, 7.821], [9.413, 1.878, 1.255], [14.098, 9.124, 6.106], [13.504, 12.402, 10.703], [1.636, 1.067, 5.337]]}}, "run_times": ["melt and quench on a learned NEP in LAMMPS, and an anneal on PET-MAD-S 1.6, 6 runs (100 atoms): 894 to 984 s each on 4 vCPUs (AMD EPYC).", "r²SCAN+rVV10 relaxation in VASP, 6 runs (100 atoms): 407 to 2,408 s each on 16 vCPUs (AMD EPYC, Intel Xeon).", "r²SCAN response to a field in VASP, with no result, 2 runs: 62 to 168 s each on 16 vCPUs (AMD EPYC, Intel Xeon).", "r²SCAN+rVV10 elastic constants in VASP, 6 runs (100 atoms): 648 to 1,541 s each on 16 vCPUs (AMD EPYC, Intel Xeon).", "HSE06 levels in VASP, 4 runs (100 atoms): 182 to 328 s each on 16 vCPUs (AMD EPYC, Intel Xeon).", "r²SCAN optical spectrum in VASP, 4 runs (100 atoms): 350 to 646 s each on 16 vCPUs (AMD EPYC).", "r²SCAN response to a field in VASP, 2 runs (100 atoms): 1,173 to 1,867 s each on 16 vCPUs (AMD EPYC, Intel Xeon).", "r²SCAN+rVV10 force constants in VASP, 2 runs (100 atoms): 448 to 928 s each on 16 vCPUs (AMD EPYC, Intel Xeon)."]}